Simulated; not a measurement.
{"formula": "LuBiO3", "space_group": "Pnma", "property": "point defect", "of": {"defect": "Bi on Lu's site"}, "method": {"name": "HSE06 supercell at one k-point, with the atoms held where r²SCAN left them after a search in PBEsol, and corrected for its size", "program": "VASP 6.6.1, with our DFT code for the band gap and the permittivities, and pydefect 0.10.1 for the correction"}, "notes": ["Charges from +2 to 0 were calculated, in a supercell of 80 atoms whose images lie 11.4 Å apart. There, at one mean-value k-point, away from Γ, VASP relaxed eleven defect structures with PBEsol, and then, with r²SCAN, the best at each charge that the defect held. A relaxation stops, often at its first step in the second functional, once it is predicted to gain under 4 meV more in the first or 8 meV in the second, and that gain is counted. One that runs out of steps may have up to 50 meV left. The size correction (after Kumagai and Oba) uses a static permittivity of 25 to 45 by axis.", "Only the nearest neighbours are listed, so longer bonds may be left out.", "In such a compound of Bi, HSE06's gap may be too wide as well as too narrow, and the levels' depths err with it.", "The remaining notes are on the crystal's structure and ground state.", "With spin–orbit coupling a gap in r²SCAN is usually too narrow, so it needn't be nearer the real one than the gap without."], "caution": "Some of these results are doubtful; see the notes after them.", "values": {"host_band_gap_eV": 3.96, "stable_charges": [2, 0], "further_charges_may_be_stable": true, "transition_levels": [{"charges": "+2/0", "above_valence_band_eV": 0.77, "below_conduction_band_eV": 3.19}]}, "structure": {"cell": {"a": 6.122, "b": 8.282, "c": 5.683}, "sites": [["Lu", "4a", 0, 0, 0], ["Bi", "4c", 0.0333, 0.25, 0.4878], ["O", "4c", 0.4538, 0.25, 0.639], ["O", "8d", 0.1828, 0.5635, 0.669]], "relaxed_in": "r²SCAN", "starting_structure": "a calculated one from the Open Quantum Materials Database"}, "ground_state": {"method": "r²SCAN", "program": "our DFT code", "energy_above_hull_meV_per_atom": 36, "magnetic_order": "none"}, "notes_on_the_results": {"notes": ["VASP then ran HSE06 on three of the defect's structures and on the perfect cell, with the atoms held. Those are the states that were stable in r²SCAN or might become so, and the hybrid hasn't tested any other charge. The valence-band top is the perfect cell's highest level, moved by r²SCAN's step from its k-point to the true top, and the gap of 4.0 eV is HSE06's by our DFT code. These values leave out spin–orbit coupling, which narrows the ground state's gap by 0.46 eV.", "As the Fermi level rises through the gap, the defect's charge goes from +2 to 0. (+2/0) lies 0.77 eV above the valence-band top and 3.19 eV below the conduction-band bottom. It takes more than one electron at once (negative U), and there the charge +1 lies 0.18 eV higher. No negative state was found to be stable in the gap.", "Counting from the valence-band top, the study from r²SCAN's energies, in the same gap, has (+2/0) at 0.83 eV.", "At a charge of +2, it has 6 O at 2.14 Å, where Lu had 6 O at 2.24 Å. At a charge of 0, it has 6 O at 2.34 to 2.38 Å, where Lu had 6 O at 2.24 Å.", "No run was made at a negative charge, since the search stops where PBEsol shows no level of the defect's own for more electrons, so such a state isn't ruled out.", "Another form of this crystal is 5 meV per atom lower, so this one may be unstable to a distortion that this supercell can't hold.", "The remaining notes are on the crystal's structure and ground state.", "Without spin–orbit coupling, a wide gap in r²SCAN of an oxide of Bi is typically within about 10% of the measured edge of absorption."], "on_the_method": {"known_error": "This sort of defect wasn't checked systematically, but donors' levels deeper than 0.1 eV were 0.3 eV from measured ones on average, and anion vacancies' 0.5 eV."}}, "run_times": {"this_property": ["Our DFT code, r²SCAN single point (20 atoms, 36 k-points): 10 s on 4 vCPUs (AMD EPYC).", "Our DFT code, HSE06 single point with band energies (20 atoms, 24 k-points, bands at 3 k-points): 95 s on 16 vCPUs (AMD EPYC).", "Our DFT code, r²SCAN single point with band energies (20 atoms, 64 k-points, bands at 4 k-points): 17 s on 4 vCPUs (AMD EPYC).", "Our DFT code, r²SCAN DFPT Γ-point phonons, permittivity and Born charges with their ground state (20 atoms, 36 k-points, further k-points of its own for the field's response): 74 s on 16 vCPUs (AMD EPYC).", "pydefect, finite-size charge corrections, 10 runs: 2 to 3 s each on 4 vCPUs (AMD EPYC), summing to 26 s.", "Its runs, timed or not, include those on the perfect crystal, and the semilocal search for the defect's structures."]}}